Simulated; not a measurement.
{"material": "amorphous Ge₄₇Se₂₈Te₂₅", "family": "infrared chalcogenide glasses", "design": {"base": "Ge", "second": "Te", "second_percent": 25, "third": "Se", "third_percent": 28, "fourth": null, "fourth_percent": 0}, "nominal_atomic_percent": {"Ge": 47.0, "Se": 28.0, "Te": 25.0}, "method": "One cell of this glass, which learned potentials quenched from the melt and DFT then relaxed. One cell's values scatter about the glass's. The melts were cooled under a load, which was chosen to bring six trial glasses near their measured densities. So fast a quench leaves more disorder than a real glass has, and the composition may really crystallise or unmix. VASP then calculated the cells in r²SCAN+rVV10 at one k-point, without spin. A cell counts as relaxed if no force is over 0.15 eV/Å. A learned potential proposes how the ions follow a strain or a field, and directions in which it slides are pinned. That can leave one cell's modulus a fifth too high. The moduli are Voigt's averages, an upper bound. Neighbours are counted within 0.4 Å of the sum of their covalent radii but not across four-membered rings, and their means are over the atoms. The mean bond length averages each kind of bond's median. The formation energy is from the elements' crystals and molecules, whose runs had their own cutoff and k-meshes, with no correction. The electrons' responses are plain r²SCAN's. The spectrum is of independent electrons on a finer mesh, with the empty bands raised by HSE06's shift. Tauc's line is fitted where α is 100,000 to 400,000 per cm. The index is at 1550 nm, from that spectrum alone. The index leaves out the defects' absorption, below the Tauc gap or under 0.25 eV in r²SCAN. A nearly gapless cell's index can be a fifth from the others'.", "check_against_measurements": {"summary": "Against measurements on chalcogenide films and glasses, this method's mean error, and its root-mean-square error in a change, were: density 3% low and 4% (32 cases, and 1 with no value); Young's modulus 14% low and 20% (32 cases); index 7% high and 11% (18 cases); dielectric constant κ 4% high and 24% (8 cases, and 2 with no value); Tauc gap 22% low and 29% (27 cases). Over amorphous materials of all sorts, they were 1% high and 2% for 50 bond lengths, and 1% high and 13% for 53 coordination numbers. Between like materials the Tauc gap did no better than predicting no change. There were too few cases to judge dielectric constant κ. No formation energy or thermal conductivity was compared.", "properties": {"density": {"bar": "met", "least_change_taken_as_resolved": "10%"}, "Young's modulus": {"bar": "missed, with an error in a change of 20%, against a bar of 13% and 44% for predicting no change", "least_change_taken_as_resolved": "22%"}, "refractive index": {"bar": "missed, with an error in a change of 11%, against a bar of 3.5% and 22% for predicting no change", "least_change_taken_as_resolved": "13%"}, "mean bond length": {"bar": "missed, with an error in a change of 2.7% among films, against a bar of 2% and 22% for predicting no change", "least_change_taken_as_resolved": "4%"}, "mean coordination number": {"bar": "missed, with an error in a change of 13% (15% among films), against a bar of 10% and 69% for predicting no change", "least_change_taken_as_resolved": "17%"}}, "failed": {"Tauc gap, between like materials": "an error in a change of 29%, against a bar of 9% and 24% for predicting no change"}}, "atoms_in_the_cell": {"Ge": 47, "Se": 28, "Te": 25}, "density_g_per_cm3": 5.199, "youngs_modulus_gpa": 29.615, "mean_coordination": 3.0, "mean_bond_length_angstrom": 2.621, "formation_energy_ev_per_atom": -0.047, "refractive_index": 4.177, "tauc_gap_ev": 0.56, "bulk_modulus_gpa": 21.192, "shear_modulus_gpa": 11.686, "hse06_gap_between_levels_at_gamma_ev": 0.525, "failures": ["It gave no response to a field. Its gap in r²SCAN is under 0.25 eV, which is too narrow for a finite field."], "structure_from_the_learned_potential": {"cubic_cell_side_angstrom": 14.195, "positions_angstrom": {"Ge": [[9.674, 8.998, 9.553], [8.2, 0.864, 13.811], [10.208, 8.105, 12.491], [4.974, 1.198, 11.403], [1.267, 1.147, 12.589], [9.106, 0.993, 3.178], [0.736, 7.774, 12.536], [13.943, 9.37, 9.252], [6.093, 2.517, 7.404], [7.073, 9.58, 3.299], [11.058, 2.52, 8.909], [0.525, 4.373, 3.953], [3.719, 10.352, 10.229], [3.888, 9.019, 6.382], [3.265, 5.148, 6.955], [12.08, 5.745, 8.522], [0.497, 1.306, 8.754], [12.757, 12.266, 3.939], [8.454, 7.569, 2.51], [10.826, 11.851, 12.37], [8.902, 5.416, 10.067], [11.385, 8.462, 4.04], [0.027, 12.327, 7.414], [6.058, 13.467, 3.838], [1.128, 6.265, 2.096], [7.618, 10.248, 11.177], [4.282, 7.448, 0.392], [0.273, 7.089, 6.349], [4.778, 11.285, 1.232], [3.912, 2.664, 4.288], [8.465, 1.404, 6.355], [7.335, 12.714, 11.5], [4.121, 12.581, 8.876], [2.781, 11.635, 4.724], [11.469, 2.893, 11.456], [10.271, 7.185, 0.711], [12.491, 1.995, 0.633], [2.947, 0.648, 7.92], [13.105, 9.716, 1.292], [7.841, 4.876, 0.194], [2.472, 4.485, 13.931], [5.806, 5.128, 11.596], [13.093, 9.112, 5.764], [7.169, 9.872, 5.812], [6.868, 3.035, 12.782], [6.409, 7.996, 8.921], [12.177, 1.141, 5.427]], "Se": [[13.02, 5.481, 5.322], [6.195, 7.736, 6.36], [7.163, 11.68, 2.133], [12.381, 7.378, 2.035], [9.506, 7.175, 4.632], [6.284, 13.516, 13.504], [8.549, 3.138, 11.027], [10.194, 4.807, 0.682], [1.431, 10.439, 7.658], [6.206, 5.496, 9.226], [3.499, 5.324, 1.737], [0.207, 4.993, 0.088], [13.65, 13.426, 9.432], [3.048, 2.203, 13.856], [6.919, 5.765, 2.286], [9.724, 4.268, 7.907], [10.85, 11.15, 9.988], [1.912, 3.321, 5.774], [8.985, 10.286, 13.259], [13.073, 2.638, 7.392], [13.846, 0.079, 13.927], [9.35, 13.984, 11.722], [11.119, 7.878, 7.808], [6.164, 13.852, 9.649], [8.727, 13.542, 4.857], [2.415, 6.985, 5.263], [3.9, 8.297, 8.934], [4.69, 0.949, 5.981]], "Te": [[10.141, 2.878, 4.664], [1.324, 10.239, 11.314], [7.354, 6.942, 12.767], [0.654, 6.749, 8.908], [1.831, 8.765, 0.592], [11.934, 11.503, 6.462], [3.909, 2.822, 9.306], [4.524, 9.073, 3.013], [1.222, 13.774, 5.659], [10.531, 0.011, 1.227], [3.321, 6.014, 11.97], [2.918, 13.577, 11.608], [8.643, 10.796, 7.722], [6.763, 1.635, 2.323], [5.188, 9.877, 12.319], [12.631, 9.289, 12.772], [13.744, 1.984, 3.215], [5.325, 11.757, 6.334], [5.575, 4.459, 5.534], [10.752, 10.682, 2.744], [0.394, 10.211, 3.795], [10.074, 0.272, 8.094], [0.234, 2.904, 10.919], [11.659, 5.568, 11.245], [3.381, 13.225, 2.625]]}}, "structure_relaxed_by_dft": {"cubic_cell_side_angstrom": 14.121, "positions_angstrom": {"Ge": [[9.694, 8.938, 9.694], [8.101, 0.901, 13.862], [10.162, 7.928, 12.351], [4.906, 1.238, 11.176], [1.267, 1.221, 12.559], [9.103, 1.015, 3.181], [0.831, 7.669, 12.48], [13.875, 9.36, 9.199], [6.017, 2.53, 7.348], [7.129, 9.629, 3.214], [10.947, 2.412, 8.925], [0.633, 4.341, 3.935], [3.782, 10.322, 10.17], [3.994, 8.949, 6.314], [3.32, 5.136, 6.882], [12.029, 5.649, 8.459], [0.462, 1.369, 8.744], [12.503, 12.386, 4.005], [8.476, 7.611, 2.455], [10.778, 11.778, 12.463], [8.756, 5.206, 10.127], [11.407, 8.457, 3.987], [14.109, 12.318, 7.445], [6.014, 13.429, 3.806], [1.118, 6.358, 2.162], [7.586, 10.168, 11.161], [4.411, 7.463, 0.597], [0.294, 7.076, 6.284], [4.683, 11.313, 1.127], [3.733, 2.57, 4.253], [8.35, 1.282, 6.311], [7.297, 12.635, 11.502], [4.12, 12.431, 8.662], [2.692, 11.724, 4.8], [11.402, 2.783, 11.485], [10.226, 7.094, 0.675], [12.428, 2.051, 0.59], [2.868, 0.598, 7.806], [12.955, 9.859, 1.144], [7.786, 4.715, 0.263], [2.46, 4.593, 13.841], [5.66, 4.961, 11.453], [13.235, 9.179, 5.535], [7.319, 9.75, 5.765], [6.649, 2.827, 12.683], [6.503, 7.951, 8.834], [12.03, 1.07, 5.464]], "Se": [[12.96, 5.541, 5.191], [6.257, 7.626, 6.279], [7.091, 11.685, 1.982], [12.369, 7.481, 1.932], [9.541, 7.147, 4.576], [6.184, 13.48, 13.481], [8.353, 2.892, 10.927], [10.165, 4.713, 0.752], [1.491, 10.5, 7.64], [6.267, 5.396, 9.118], [3.481, 5.33, 1.781], [0.193, 5.068, 0.122], [13.468, 13.411, 9.446], [3.038, 2.306, 13.814], [6.846, 5.914, 2.239], [9.627, 4.198, 7.934], [10.878, 11.071, 10.067], [1.859, 3.289, 5.891], [8.95, 10.109, 13.234], [12.891, 2.649, 7.389], [13.801, 0.102, 13.881], [9.359, 13.835, 11.763], [10.992, 7.807, 7.936], [6.131, 13.748, 9.606], [8.769, 13.39, 4.78], [2.424, 6.961, 5.176], [3.972, 8.249, 8.874], [4.642, 0.865, 5.904]], "Te": [[10.065, 2.899, 4.739], [1.374, 10.176, 11.246], [7.462, 6.687, 12.533], [0.665, 6.739, 8.841], [1.907, 8.722, 0.598], [11.858, 11.268, 6.492], [3.812, 2.799, 9.204], [4.564, 9.06, 2.976], [0.992, 13.803, 5.575], [10.571, 0.052, 1.251], [3.248, 6.027, 11.778], [2.869, 13.597, 11.487], [8.44, 10.689, 7.943], [6.722, 1.642, 2.287], [5.195, 9.704, 12.292], [12.581, 9.104, 12.552], [13.558, 2.032, 3.23], [5.442, 11.631, 6.261], [5.488, 4.381, 5.354], [10.664, 10.666, 2.714], [0.428, 10.358, 3.572], [9.992, 0.146, 8.032], [0.141, 2.974, 10.938], [11.557, 5.498, 11.202], [3.37, 13.24, 2.656]]}}, "run_times": ["melt and quench on a learned NEP in LAMMPS, and an anneal on PET-MAD-S 1.6, 6 runs (100 atoms): 1,169 to 1,433 s each on 4 vCPUs (AMD EPYC).", "r²SCAN+rVV10 relaxation in VASP, 6 runs (100 atoms): 420 to 2,154 s each on 16 vCPUs (AMD EPYC, Intel Xeon).", "r²SCAN response to a field in VASP, with no result, 2 runs: 71 to 86 s each on 16 vCPUs (AMD EPYC, Intel Xeon).", "r²SCAN+rVV10 elastic constants in VASP, 6 runs (100 atoms): 678 to 1,641 s each on 16 vCPUs (AMD EPYC, Intel Xeon).", "HSE06 levels in VASP, 4 runs (100 atoms): 171 to 275 s each on 16 vCPUs (AMD EPYC, Intel Xeon).", "r²SCAN optical spectrum in VASP, 4 runs (100 atoms): 574 to 802 s each on 16 vCPUs (AMD EPYC).", "r²SCAN response to a field in VASP, 2 runs (100 atoms): 1,904 to 4,214 s each on 16 vCPUs (AMD EPYC).", "r²SCAN+rVV10 force constants in VASP, 2 runs (100 atoms): 427 to 627 s each on 16 vCPUs (AMD EPYC, Intel Xeon)."]}